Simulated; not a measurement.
{"formula": "YMg2Ag3", "space_group": "P4/mmm", "property": "plasma frequency and Fermi velocity", "method": {"name": "r²SCAN", "program": "The DFT code and BoltzTraP2 26.3.1", "known_error": "In our tests on 28 metals, its plasma frequencies missed the measured ones by 13% in the median and were mostly too high, most of all in the magnets Fe and FeSn, at 1.7 and 2.6 times the measured."}, "notes": ["BoltzTraP2 interpolated the bands from 424 irreducible k-points. The sums over the Fermi surface are at 300 K, without spin–orbit coupling. The plasma frequency is Drude's, unscreened. All electrons are taken to have one mean free path λ, which isn't calculated. Correlations that make electrons heavier are left out."], "values": {"plasma_frequency_eV": 6.22, "rms_fermi_velocity_1e5_m_per_s": 8.47, "resistivity_times_mean_free_path_1e-16_ohm_m2": 11.5, "lowest_plasma_frequency_eV": 5.74, "highest_plasma_frequency_eV": 6.44, "resistivity_times_mean_free_path_along_best_axis_1e-16_ohm_m2": 10.6, "resistivity_times_mean_free_path_along_worst_axis_1e-16_ohm_m2": 13.7}, "structure": {"cell": {"a": 3.396, "c": 10.407}, "sites": [["Y", "1a", 0, 0, 0], ["Mg", "2g", 0, 0, 0.344], ["Ag", "1d", 0.5, 0.5, 0.5], ["Ag", "2h", 0.5, 0.5, 0.1938]], "relaxed_in": "r²SCAN", "starting_structure": "a calculated one from the Alexandria database"}, "ground_state": {"method": "r²SCAN", "program": "dft", "energy_above_hull_meV_per_atom": 39, "magnetic_order": "none"}, "notes_on_the_results": {"notes": ["The plasma frequency is 6.44 eV in the ab plane and 5.74 along c, with a root mean square of 6.22. On their own k-mesh, these sums have 0.41 states per eV and atom at the Fermi level.", "The resistivity times λ is 10.6 × 10⁻¹⁶ Ω m² in the ab plane and 13.7 along c, with a harmonic mean of 11.5."]}, "run_times": {"this_property": ["r²SCAN single point with band energies, 2 runs (6 atoms, 384 k-points): 10 s (bands at 72 k-points) and 14 s (bands at 180 k-points) on 4 vCPUs.", "r²SCAN single point with band energies, 3 runs (6 atoms, 384 k-points): from 6 s (bands at 424 k-points) to 9 s (bands at 320 k-points) on 16 vCPUs (AMD EPYC), summing to 23 s.", "BoltzTraP2, band interpolation and Boltzmann transport, 3 runs (6 atoms, 4 bands): from 11 s (424 irreducible k-points) to 19 s (180 irreducible k-points) on 4 vCPUs (Intel Xeon), summing to 45 s.", "Together these used 11 vCPU-minutes."]}}